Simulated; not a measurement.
{"formula": "CdCr2SeS3", "space_group": "Imm2", "property": "magnetocrystalline anisotropy and orbital moments", "method": {"name": "r²SCAN with spin–orbit coupling, in the projected form, by second variation, without the spins' canting", "program": "dft", "known_error": "On insulators with first-row d³ or high-spin d⁵ ions in our tests, it missed the measured anisotropy by up to 0.35 meV per magnetic atom. On eight of those in the DFT code, second variation missed by up to 0.13 meV, which was half of that crystal's measured value, and gave the wrong sign for one with a tiny anisotropy. r²SCAN has no unique form for spins that can tilt. On 60 random magnets with small cells, in the DFT code but with older PAW data and coarser k-meshes, the spin–orbit part in its multicollinear form, which we trust less, differed from the projected form's by a median of 21%, and had the other sign for 6."}, "notes": ["The anisotropy is for 0 K, and includes the dipolar energy. We haven't tested the orbital moments against measurements.", "An element's sites are numbered as they come in the structure.", "The remaining notes are on the crystal's structure and ground state.", "r²SCAN can choose the wrong magnetic order, or give one to a crystal that really has none."], "caution": "Some of these results are doubtful; see the notes after them.", "values": {"anisotropy_constant_MJ_per_m3": 0.0074, "anisotropy_energy_meV_per_magnetic_atom": 0.0032, "easy_axis": "b", "hard_axis": "a", "direction_is_clear_of_the_known_error": false, "spin_magnetisation_T": 0.5, "orbital_moments_μB": {"spins along b": {"Cr1": -0.014, "Cr2": -0.015, "Se": 0.004}, "spins along c": {"Cr1": -0.019, "Cr2": -0.009, "Se": 0.004}}}, "structure": {"cell": {"a": 7.343, "b": 7.386, "c": 10.411}, "sites": [["Cd", "2a", 0, 0, 0], ["Cd", "2b", 0, 0.5, 0.275], ["Cr", "4c", 0.2484, 0, 0.3991], ["Cr", "4d", 0, 0.2436, 0.645], ["Se", "4c", 0.2731, 0, 0.1565], ["S", "4c", 0.2217, 0, 0.6327], ["S", "4d", 0, 0.2173, 0.413], ["S", "4d", 0, 0.286, 0.877]], "relaxed_in": "r²SCAN", "starting_structure": "a calculated one from the Materials Project"}, "ground_state": {"method": "r²SCAN", "program": "dft", "energy_above_hull_meV_per_atom": 8, "magnetic_order": "ferromagnetic"}, "notes_on_the_results": {"notes": ["Spin–orbit coupling is added to the collinear state by second variation. In r²SCAN the spin moments within atomic spheres are Cr1 2.82, Cr2 2.81, Se −0.09, S1 −0.06, S2 −0.07, S3 −0.07 μB. Without spin–orbit coupling, and on a rough k-mesh, the gap is about 1.2 eV.", "The easiest direction comes out as b. Spins along c cost 0.0032 meV per magnetic atom more, and along a, the hardest, 0.0160. The barrier between the first two is K = 0.007 MJ/m³, to within about 0.059 from the k-points and their smearing. K is too near its error, so which direction is easier isn't settled.", "In meV per magnetic atom, the energy along c less that along b is made of +0.0033 from spin–orbit coupling in second variation and −0.0001 from the dipolar fields between the atoms (without a sample's shape). Half the change in each element's spin–orbit energy is Cd −0.0004, Cr +0.0038, Se −0.0008, S +0.0008. That splits what two elements cause together equally between them, and would add up to the first part if second order were exact.", "Orbital moments are means over a site's atoms, projected on orthogonalised (Löwdin) atomic orbitals, in second variation, and positive where parallel to the atom's spin.", "The anisotropy field 2|K|/M would be 0.0374 T and the hardness 0.19, but no field, magnetic hardness or energy product is given as a value, since K's sign isn't settled.", "The dipolar part is summed over the spin density of the run without spin–orbit coupling. It leaves out each atom's field on itself, taking an atom to be all the points that lie nearest to it. With touching spheres as the atoms, it would be +0.0001 meV per magnetic atom, in place of −0.0001.", "In its projected form, r²SCAN sees the spin density only along the direction that is being tested, so a tilt of the spins away from that direction has no exchange field. Symmetry lets the spins cant when they lie along some of these directions. The projected form leaves out the energy of that canting, which can exceed the whole anisotropy, and reverse its sign. Second variation in the multicollinear form, which includes canting but can also give an ion a false anisotropy, above all one of spin ½, would make the whole energy along c less that along b +0.0049 meV per magnetic atom, in place of +0.0032.", "The finest k-mesh has 216 points, with a smearing of 0.05 eV. The directions are compared by their free energies at that smearing. The PAW data and the cutoff, of 528 eV, are the defaults of the DFT code.", "The remaining notes are on the crystal's structure and ground state.", "Without a U, the gap in r²SCAN of a compound with moments on an open d shell can be several times too narrow."]}, "run_times": {"this_property": ["r²SCAN single point (14 atoms, 3×3×3 k-mesh, spin-polarised): 21 s on 4 vCPUs (Intel Xeon).", "NumPy and SciPy, dipolar sum over the spin density: 13 s on 4 vCPUs (Intel Xeon).", "r²SCAN single point with force-theorem magnetic anisotropy, continued from the converged state, 2 runs (14 atoms, 3×3×3 k-mesh, 6×6×6 k-mesh for the non-self-consistent bands, spin-polarised): 2.5 to 3.3 min each on 4 vCPUs (Intel Xeon).", "Together these used 26 vCPU-minutes."]}}